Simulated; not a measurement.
{"formula": "SrPd6Al12", "space_group": "R-3m", "property": "relaxed structure and formation energy", "method": {"name": "r²SCAN", "program": "dft", "known_error": "On alloys and other crystals with few anions or none in our tests, it missed measured formation enthalpies by 0.05 eV per atom and volumes by 1.5% on average. Its competing phases and elements may have used any of our builds. Put on one zero, their energies agreed within 0.13 meV per atom in nine of ten, but about one magnetic run in fifty ended in another state."}, "notes": ["A learned potential took the relaxation's first steps, and DFT finished it. No distortion of lower symmetry was looked for, except any that an order of spins or orbitals brings, so the crystal may be unstable against one.", "The hull is built from a list of measured and predicted phases of these elements, in the same method. Most of those were relaxed by a learned potential and then loosely by DFT, which in a few left the potential's cell as it was.", "In our tests the cohesive energies of 22 transition metals missed by 0.4 eV per atom on average, and a compound carries its elements' errors in proportion.", "The states at the Fermi level are averaged over about 0.1 eV.", "A label such as Al1 counts that element's sites, in the structure's order.", "The formation energy is relative to fcc Sr (ferromagnetic in r²SCAN, unlike the real metal; the moments lower that metal by about 8 meV per Sr atom), fcc Pd (ferromagnetic in r²SCAN, unlike the real metal; the moments lower that metal by about 10 meV per Pd atom) and fcc Al.", "Our list of phases has no other structure of this formula, so none was compared."], "values": {"formation_energy_eV_per_atom": -0.63, "energy_above_hull_meV_per_atom": 72, "cohesive_energy_eV_per_atom": 4.29, "band_gap_eV": 0.0, "states_at_fermi_level_per_eV_per_atom": 0.19, "unenhanced_sommerfeld_coefficient_mJ_per_K2_per_mol_of_atoms": 0.46, "density_g_per_cm3": 5.34, "volume_Å3_per_atom": 17.17, "magnetic_order": "none", "dimensions_of_bonding": 3, "is_polar": false, "nearest_neighbours_Å": {"Pd–Al": 2.49, "Sr–Al": 3.3}, "neighbours": {"Sr": "18 Al (6 at 3.30 and 12 at 3.83 Å) and 6 Pd at 3.84 Å", "Pd": "8 Al at 2.49 to 2.92 Å, 2 Pd at 3.13 Å and 1 Sr at 3.84 Å", "Al1": "4 Pd (2 at 2.49 and 2 at 2.62 Å), 7 Al at 2.65 to 3.38 Å and 2 Sr at 3.83 Å", "Al2": "4 Pd (1 at 2.51, 2 at 2.58 and 1 at 2.92 Å), 5 Al (2 at 2.79, 2 at 2.95 and 1 at 3.16 Å) and 1 Sr at 3.30 Å"}, "lowest_mixture_of_other_formulas": [{"formula": "Pd2Al3", "space_group": "P-3m1", "share_of_atoms": 0.579, "formation_energy_eV_per_atom": -0.804, "structure_is_from": "the Materials Project"}, {"formula": "SrPd2Al5", "space_group": "Immm", "share_of_atoms": 0.253, "formation_energy_eV_per_atom": -0.655, "structure_is_from": "OQMD"}, {"formula": "SrPdAl6", "space_group": "P4/mmm", "share_of_atoms": 0.168, "formation_energy_eV_per_atom": -0.425, "structure_is_from": "Alexandria"}], "energy_above_that_mixture_meV_per_atom": 72}, "structure": {"cell": {"a": 11.363, "c": 8.753}, "sites": [["Sr", "3a", 0, 0, 0], ["Pd", "18h", 0.1419, 0.8581, 0.5811], ["Al", "18g", 0.3835, 0, 0.5], ["Al", "18h", 0.0866, 0.9134, 0.3222]], "relaxed_in": "r²SCAN", "before_relaxation": {"source": "a calculated one from the Alexandria database", "space_group": "R-3m", "cell": {"a": 11.429, "c": 8.823}, "sites": [["Sr", "3a", 0, 0, 0], ["Pd", "18h", 0.1425, 0.8575, 0.58], ["Al", "18g", 0.3844, 0, 0.5], ["Al", "18h", 0.0856, 0.9144, 0.3217]]}}, "notes_on_the_results": {"notes": ["No lower state came from starting with parallel spins."]}, "run_times": {"relaxation_and_ground_state": ["The learned potential PET-MAD, first guess at the structure, which DFT may not use (19 atoms): 13 s on 4 vCPUs (Intel Xeon).", "r²SCAN single point, 2 runs (19 atoms): 9 s (100 k-points, light settings) and 24 s (28 k-points, spin-polarised) on 4 vCPUs (Intel Xeon).", "r²SCAN single point, 3 runs (19 atoms): from 12 s to 17 s (both of those: 100 k-points, spin-polarised, light settings) on 16 vCPUs (Intel Xeon), summing to 42 s.", "r²SCAN relaxation (19 atoms, 175 k-points, 6 steps): 26 s on 16 vCPUs (Intel Xeon).", "r²SCAN single point with band energies (19 atoms, 175 k-points, bands at 103 k-points): 25 s on 16 vCPUs (Intel Xeon).", "Together these used 28 vCPU-minutes."]}}